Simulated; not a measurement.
{"material": "amorphous Ge₃₇As₂₃Se₄₀", "nominal_atomic_percent": {"As": 23.0, "Ge": 37.0, "Se": 40.0}, "how_its_cells_were_made": "A learned potential (a NEP) cooled 6 melts of about 100 atoms (starting temperature 1200 K) at 0.7 K/ps, under 0.3 GPa, and another, PET-MAD, annealed them. VASP, in r²SCAN+rVV10 without spin, then relaxed each glass's atoms and volume at 0 K. The melts were cooled under a load, which was chosen to bring six trial glasses near their measured densities. So fast a quench leaves more disorder than a real glass has, and the composition may really crystallise or unmix.", "cell": "Number 1 of 6. One cell's values scatter about the glass's.", "atoms_in_the_cell": {"As": 22, "Ge": 36, "Se": 39}, "structure": {"method": "A learned potential's quench, last relaxed in r²SCAN+rVV10 by our DFT code.", "cubic_cell_side_angstrom": 13.687, "positions_angstrom": {"As": [[13.63, 12.44, 2.8], [11.8, 4.89, 2.73], [5.74, 3.81, 3.35], [3.39, 9.17, 10.6], [4.66, 13.29, 10.74], [10.7, 11.9, 5.28], [5.94, 6.29, 7.76], [10.25, 3.48, 5.6], [12.69, 6.65, 4.3], [7.82, 4.87, 6.94], [2.47, 6.3, 6.33], [5.85, 6.23, 3.54], [11.79, 10.84, 3.29], [11.74, 10.01, 6.5], [1.12, 11.92, 8.47], [3.56, 1.34, 12.09], [12.77, 12.43, 9.72], [6.72, 3.74, 10.24], [9.49, 4.21, 3.38], [9.62, 1.71, 9.42], [9.93, 0.72, 2.85], [5.63, 2.09, 8.75]], "Ge": [[1.27, 10.92, 1.24], [5.37, 2.98, 12.09], [2.28, 2.11, 10.12], [9.79, 11.94, 2.16], [12.88, 12.09, 12.33], [1.41, 5.77, 4.13], [11.19, 10.74, 8.78], [4.89, 1.35, 5.57], [11.93, 5.2, 6.16], [4.79, 4.36, 8.78], [4.76, 6.76, 5.63], [8.24, 8.96, 9.88], [13.29, 6.29, 11.25], [12.91, 4.12, 9.81], [4.89, 10.66, 0.19], [0.42, 2.17, 1.31], [9.93, 8.4, 6.54], [11.25, 0.25, 8.47], [1.18, 8.52, 0.22], [11.45, 1.56, 4.68], [1.61, 0.62, 4.38], [12.24, 6.19, 0.67], [3.58, 11.37, 11.87], [8.18, 11.18, 12.75], [2.19, 8.63, 6.98], [9.48, 4.2, 12.1], [6.23, 4.26, 1.05], [8.04, 5.86, 4.6], [3.23, 9.28, 3.79], [9.08, 1.04, 11.94], [8.01, 0.08, 4.28], [7.34, 7.72, 13.22], [2.97, 13.64, 8.89], [1.17, 9.93, 9.99], [3.14, 3.61, 2.92], [6.73, 2.61, 6.64]], "Se": [[13.37, 9.61, 11.85], [1.74, 12.48, 13.06], [13.67, 1.97, 10.72], [2.98, 2.76, 5.35], [9.04, 9.25, 0.15], [3.56, 11.2, 2.25], [10.11, 12.49, 12.48], [6.93, 10.77, 10.76], [7.35, 7.01, 10.93], [12.65, 8.45, 1.26], [5.16, 9.14, 5.12], [0.57, 5.36, 13.38], [5.17, 8.31, 0.34], [12.62, 0.4, 6.5], [10.95, 6.31, 12.32], [1.5, 10.11, 5.17], [6.65, 12.18, 0.63], [8.42, 11.34, 4.36], [4.12, 13.11, 6.82], [10.8, 2.39, 13.06], [9.31, 7.92, 4.34], [4.02, 9.68, 8.33], [5.7, 0.22, 3.61], [6.91, 2.22, 0.08], [9.45, 12.3, 8.42], [12.64, 0.15, 1.13], [2.65, 4.47, 9.83], [2.55, 7.38, 2.53], [7.82, 9.04, 7.54], [13.57, 2.43, 3.85], [8.29, 0.82, 6.52], [13.62, 4.13, 7.46], [4.42, 4.85, 13.29], [0.35, 8.31, 8.44], [8.06, 5.87, 0.86], [2.6, 1.09, 2.1], [10.71, 6.54, 7.77], [10.46, 3.94, 9.63], [10.52, 9.1, 10.4]]}}, "density": {"method": "The volume that VASP's r²SCAN+rVV10 gave after the learned potential's quench.", "known_error": "It was about 4% under the measured density in 32 chalcogenide glasses and films.", "g_per_cm3": 4.76}, "thermal_conductivity": {"method": "Calculated by the harmonic theory of Allen and Feldman, in r²SCAN+rVV10 without spin, by our plane-wave PAW DFT code. That relaxed the cell's atoms again at its volume, to 0.003 eV/Å, and found its force constants by perturbation theory, at 300 eV and Γ. They were interpolated to 4×4×4 wavevectors, with the long-ranged forces of the Born charges. A mode's diffusivity sums its couplings to the others by the heat flux, and we gave that sum's delta function a Gaussian's standard deviation of 0.46 meV, which is four spacings of the lower half of the modes. The modes have Bose–Einstein statistics, and the structure is frozen at every temperature. Anharmonicity, the long free paths of sound waves, any electrons' heat and a film's interfaces are left out.", "known_error": "It usually reads low, and it failed its check on changes. For about 35 chalcogenide glasses and films at room temperature, it gave a median of about 0.75 of the measured value, and 0.6 to 1.15 for eight in ten. Most bulk selenides read about 0.7, as did Ge₂Sb₂Te₅, the best-measured film, while one laboratory's films and two Te-rich glasses mostly read high. It followed the changes among bulk Ge–Ga–Se glasses, but among like tellurides it did worse than assuming none. Other temperatures are unchecked, and many such glasses soften or crystallise below 600 K.", "at_300_k_w_per_m_k": 0.194, "along_x_y_and_z_at_300_k_w_per_m_k": [0.193, 0.192, 0.197], "by_temperature_w_per_m_k": {"100 K": 0.171, "150 K": 0.184, "200 K": 0.189, "250 K": 0.192, "300 K": 0.194, "400 K": 0.196, "500 K": 0.196, "600 K": 0.197}}, "dielectric_response": {"method": "Perturbation theory in r²SCAN+rVV10 by our DFT code, on one shifted k-point, with the ions' part from the harmonic modes at Γ. One soft mode can dominate that part in a cell.", "known_error": "These weren't checked against measurements, and defect levels in a quenched cell's gap can inflate them. In 99 chalcogenide cells the electronic constant was a median 6% above that of a method in VASP, and the static one 9%. In this cell, the program warned that the k-points may be too few for this response.", "electronic_dielectric_constant": 11.3, "static_dielectric_constant": 16.6, "mean_born_charges_e": {"As": -0.32, "Ge": 2.13, "Se": -1.79}}, "run_times": ["r²SCAN+rVV10 relaxation, perturbation theory with a field and Allen–Feldman sums in our DFT code (97 atoms): 1,020 s on 16 vCPUs (AMD EPYC)."]}